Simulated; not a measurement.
{"title": "Selective deposition: MoCl₅ [molybdenum pentachloride] on a layer of the inhibitor FC₆H₄NH₂ [4-fluoroaniline] on bare Mo(110)", "layer": {"each_molecule_binds_by": "FC₆H₄NH₂ → C₆H₅NF* + ½ H₂", "molecules_in_the_full_cell": 4, "molecules_per_nm2": 2.6, "note": "The layer is taken as given here, whether or not it would form and last at a process's temperature."}, "notation": "A star marks what is bound to the surface, and an inhibitor's group is written as its formula in square brackets.", "series": [{"series": "Selective deposition: MoCl₅ [molybdenum pentachloride] on a layer of FC₆H₄NH₂ [4-fluoroaniline] on each surface", "what_changes": "the surface"}, {"series": "Selective deposition: each precursor on a layer of FC₆H₄NH₂ [4-fluoroaniline] on bare Mo(110)", "what_changes": "the precursor"}, {"series": "Selective deposition: MoCl₅ [molybdenum pentachloride] on a layer of each inhibitor on bare Mo(110)", "what_changes": "the inhibitor"}], "method": {"slab": "The slab was cut from the bulk crystal, with 4 atomic layers. The lowest 2 are held at the bulk's places. Its pattern was then repeated in a wider cell. Learned potentials proposed the layer's packing. For this record DFT relaxed all but the 44 held atoms of the slab's 140 (Mo₈₈C₂₄H₂₀N₄F₄), in a periodic cell of 12.96 by 13.34 Å at 117° (1.54 nm²) that is 27.5 Å high. Those atoms and that height are the full layer's.", "dft": "Plane-wave PAW DFT, with a cutoff of 570 eV (around which the plane waves fade out), a 2×2 mesh of k-points shifted from Γ by 0.5 and 0.5 of a step, Gaussian smearing of 0.2 eV and a dipole correction. Each gas is one molecule in a box, at the same cutoff. Structures were converged on r²SCAN+rVV10's own forces, to 0.05 eV/Å, or at worst 0.1, unless a doubt says otherwise, by our optimiser, in which a learned potential only chooses the next point. Each energy is then a single point with a search for lower electronic states, magnetic ones included. The values in optB88-vdW and rev-vdW-DF2 are such single points on r²SCAN+rVV10's structures, and not those methods' own minima or saddles.", "search": "The structures were proposed by the potential PET-MAD (PET-MAD-S 1.6, learned from r²SCAN without spin), with D3(BJ) added. For binding, the whole precursor was dropped on the layer from up to 32 starts, and the lowest were briefly annealed with the layer. A reaction's own start counts as bound too, unless the potential's way in to it has a hump that would hinder it. A lower start behind such a hump is noted, or listed as a reaction if it binds by over 1.8 eV. Each search's energies count from the lowest, in DFT, of a few forms of the layer alone, among them any lower one that it had itself made. These reactions were searched, unless a note says otherwise: the sort that is fastest on the clean face and up to two others, at the roomiest places that the layer leaves, and the likeliest of a few sorts of attack on the inhibitor. For each, the precursor was lowered into the layer from up to 32 starts, held with its bonds half made, and annealed. The lowest structures were climbed to saddles, or scanned along those bonds. Where the top was low, the precursor was also drawn back out by stages, to look for a higher point on its way in. DFT then converged the best path's top and its products, but didn't follow the path between them. A saddle has a negative curvature in DFT along the reacting bonds, and may have soft unstable motions besides. Where none was reached, the top is a structure that springs held, without the springs' energy, which can lie above or below the true saddle. Where the way in has a top too, the values are for the one whose free energy at 500 K is estimated to be higher, and each rate takes whichever is higher by its own method and temperature. A second learned potential also annealed some of the best structures, and its structure is used where DFT found that clearly lower. A lower pose or path, or another reaction altogether, may exist.", "states": "All of these are r²SCAN+rVV10's, unless a key names another method. An atom's number is its place in the cell, and a bonded neighbour is any atom within about 1.3 times the sum of the covalent radii, which at a saddle can be a mere contact. Energies count from the surface before the step, with any arriving gas far away. Atoms' moments are Hirshfeld's. The dipole is the whole cell's, and is positive where its positive end is on top. The room above a site is the mean distance to the inhibitors' nearest heavy atom from points 1.5, 3 and 4.5 Å above it, each counted up to 6 Å. Positions are those of the precursor and the atoms that hold it, with the vacuum along +z.", "rates": "Rates are by transition-state theory, from each named method's energies on r²SCAN+rVV10's structures, with a value for each temperature. The spread is the range of the methods' logarithms. rev-vdW-DF2 and optB88-vdW are close kin, so their agreement shows little. Gases are ideal, with their translation, rigid rotation, symmetry number and spin. Vibrations from the clean face are r²SCAN+rVV10's harmonic ones for the same sort of state without the inhibitor, so they leave out any entropy that crowding takes. Estimated vibrations come from a rule of ours, which turns a gas's rigid motions into soft vibrations and is fitted to calculated ones, so their prefactors are only typical ones. On 919 calculated states, most of them outside that fit, it misses the free energy's thermal part by 12% on average (about 13-fold in a rate at 280 °C), and by far more with bulky ligands, so it's shifted to match a like calculated state where there is one. Every site is taken to cover 0.2 nm², to match the calculated one, to ignore its neighbours and to trap each molecule that strikes it while it's empty. Desorption follows from that by detailed balance. “At once” marks a constant over kT/h, about 10¹³ s⁻¹, where this theory fails and no spread is given. A reaction's rate is how fast an unreacted site is converted for good, if that were its only reaction. A product can fall back until its by-product leaves, or until a further step uses it up, which is assumed to take a second. Only the time that a site spends unreacted is counted, so a rate can exceed that step's. A reaction with no barrier, whose product lies below the bound molecule, is taken straight from the gas, with no wait as that molecule, so its rate is an upper limit. The rate includes the wait for a molecule, so it can't exceed the collisions, and methods that all reach that limit may still differ on the barrier. Tunnelling, other conformers and a weakly bound molecule's free gliding are left out, so the spread isn't the whole error. These are single steps on an ideal face, and not rates of growth."}, "known_errors": ["This method's transition states missed our check against measurements: r²SCAN+rVV10 put 18 of 19, mostly of small molecules on silicon and metals, lower against the gas than experiments do, and was off by 0.38 eV on average (76% of their mean size, or 3.7 decades in a rate at 250 °C), and rev-vdW-DF2 by 0.30 eV (59%). A second check judged r²SCAN+rVV10's mean errors by pass marks that we fixed beforehand. Its measurements are mostly of small molecules, and its desorptions mostly of weakly bound ones, near 200 K. The 55 free-energy barriers to desorption from metals were 22% off, mostly too high, which passes, but is no better than guessing one value for all (rev-vdW-DF2 was 30% off, mostly too low, and misses). Without Au and Ag r²SCAN+rVV10's error is 32%, which would miss. The 31 on bare oxides and graphite were 18% off, which passes (rev-vdW-DF2 was 29% off, and misses). The 20 prefactors of desorption were 1.5 decades off, mostly too high, which only just passes, but is no better than guessing one value for all. The 16 free-energy barriers to a first reaction on metals were 26% off, mostly too low, which misses (rev-vdW-DF2 was 26% off, mostly too low, and misses). The 14 free-energy barriers to a layer's decomposition on metals were 51% off, mostly too high, which misses, and is no better than guessing one value for all (rev-vdW-DF2 was 50% off, and misses). The worst was four times too high, in a perfect layer that left its fragments no free site, and 3 more layers gave no value. The 10 chances that a precursor reacts at a collision were 4.2 decades off, too high in 8, which misses, and is no better than guessing one value for all (rev-vdW-DF2 was 4.0 decades off, too high in 8, and misses). About half of those references are our estimates from the dose that saturates a face, whereas the calculation is for its best site. The 12 chances that H₂ or CH₄ reacts at a collision with a metal were 1.6 decades off, too high in 12, which passes (rev-vdW-DF2 was 1.0 decades off, too high in 10, and passes). The 43 full layers' densities were 27% off, which misses. On metals the outcome was right for 42 of 43 molecules that react on heating, and 18 of 27 that leave whole, which misses. Another 5 of its slowest cases hadn't ended. No rate was checked for a precursor of Mo, Ru or Hf, on a native oxide, or for any precursor on a layer.", "The layer is one packing in a small periodic cell, on an ideal slab, and a missing molecule repeats in every cell. A real layer has a range of gaps, and boundaries and dirt, and can spread aside to make room. A co-reactant can also change it, as by hydrolysing a silane's remaining ligands. So these numbers don't say whether a real film grows. No barrier in a layer has been checked against a measurement.", "Forty cases on layers were searched again, from another seed and with twice the effort. In r²SCAN+rVV10, 76 bound states moved by 0.06 eV on average (5% of the binding), and three were lower by 0.2 to 0.9 eV. 126 reactions' tops moved by 0.15 eV (13% of their mean distance from the gas's level): 12 were lower by 0.2 to 1.3 eV, and 14 higher by 0.2 to 1.0. So the fastest rate at 250 °C moved over a hundredfold on 17 of 75 faces. Both searches share their potentials and their rules for sites, and can miss the same path.", "Outside the rates, energies are electronic ones, extrapolated to no smearing, with no zero-point, thermal or entropy terms and no spin–orbit coupling. They hold for this slab and coverage, and the slab's size wasn't varied for this case.", "These are calculated steps on ideal slabs, and no forecast of whether or where a film grows, even where the methods agree. A rule that we built on such steps called 22 of 50 published cases of selective deposition rightly (44%), where always saying “no selectivity” gets 25."], "on_the_full_layer": {"the_layer_alone": {"room_above_the_roomiest_site_Å": 2.7, "work_function_eV": 3.69, "dipole_e_Å": 0.97}, "binding": {"doubts": ["Some of these results are doubtful; see the notes after them."], "value": {"quantity": "adsorption energy of the whole precursor, which is negative where it binds", "eV": {"r²SCAN+rVV10": -2.01, "optB88-vdW": -1.76, "rev-vdW-DF2": -1.51}, "agreement": "The slab's 3 methods with dispersion agree on the sign, and span 0.50 eV, or 25% of r²SCAN+rVV10's value."}, "held_by": "the charge that it has traded with the surface, with hydrogen bonding of its Cl to an inhibitor's H", "shortest_distances_Å": {"its Cl to an inhibitor's H": 2.49}, "height_of_its_Mo_above_the_undisturbed_layer's_highest_heavy_atom_Å": 1.3, "bader_charge_of_the_bound_molecule_e": -0.86, "notes_on_the_results": {"doubts": ["The bound precursor is partly or wholly an ion, with no bond to the face or the layer. Such ions repel, so this binding holds only for about one to a cell, and doesn't show that they would fill the sites. No hybrid checked that transfer of charge, which semilocal functionals tend to overstate."]}}, "reactions": [{"sort": "scission of its Mo–Cl bond", "equation": "MoCl₅ → MoCl₄* + Cl*, where the product has changes beyond this equation (1 more Cl parted from the Mo)"}, {"sort": "the reaction of a pose as DFT relaxed it", "equation": "MoCl₅ → its products* (Mo–Cl parted)", "outcome": "A pose that the learned potential had reached from the gas, with springs keeping the precursor whole, reacted as DFT relaxed it. No barrier before that pose was searched for.", "doubts": ["Some of these results are doubtful; see the notes after them."], "values": [{"quantity": "reaction energy with all the products on the surface, from the layer and the gas apart", "eV": {"r²SCAN+rVV10": -2.7, "optB88-vdW": -2.26, "rev-vdW-DF2": -1.88}, "agreement": "The slab's 3 methods with dispersion agree on the sign, and span 0.82 eV, or 30% of r²SCAN+rVV10's value."}], "states": [{"state": "the products on the surface", "energy_eV": -2.7, "height_of_its_Mo_above_the_undisturbed_layer's_highest_heavy_atom_Å": 0.2, "bonded_neighbours_Å": {"Mo141": "Cl145 2.30, Cl146 2.31, Cl144 2.31, Cl142 2.70, Cl143 2.74"}, "bader_charges_e": {"Mo141": 1.6}, "moments_muB": {"cell": 2.89, "Mo141": 2.34}, "work_function_eV": 5.21, "dipole_e_Å": -0.33}], "positions_Å": {"the products on the surface": "Mo67 6.13 6.41 12.79; Mo78 11.42 7.51 12.68; Mo83 8.71 7.10 12.56; Mo141 9.45 6.59 16.97; Cl142 11.38 6.84 15.10; Cl143 7.76 7.07 14.87; Cl144 11.16 6.37 18.52; Cl145 9.13 8.83 17.39; Cl146 7.63 5.72 18.09"}, "notes_on_the_results": {"doubts": ["The search moved inhibitors by up to 3.9 Å across the face, and the energies include that. No barrier to those moves was calculated, so the layer may block more than this shows."]}}], "not_searched": ["No further reaction was searched, since in the learned potential the precursor reacts freely with the face itself."], "rates": {"celsius": [250, 400, 550], "gas_pressure_Pa": 10, "log10_collisions_with_a_site_per_second": [4.1, 4.1, 4.0], "the_whole_molecule": {"vibrations": "estimated", "entropy_of_adsorption_J_per_mol_K_at_400_C_and_1_bar": -172, "desorption": {"log10_prefactor_per_second_at_400_C": 16.8, "arrhenius_activation_energy_eV_at_400_C": {"r²SCAN+rVV10": 1.86, "rev-vdW-DF2": 1.37, "optB88-vdW": 1.61}, "log10_rate_constant_per_second": {"r²SCAN+rVV10": [-1.2, 2.9, 5.4], "rev-vdW-DF2": [3.7, 6.6, 8.5], "optB88-vdW": [1.3, 4.8, 7.0], "spread": [4.9, 3.7, 3.1]}}, "log10_share_of_sites_taken_if_it_did_not_react": {"r²SCAN+rVV10": [0.0, 0.0, -1.4], "rev-vdW-DF2": [-0.1, -2.5, -4.4], "optB88-vdW": [0.0, -0.8, -2.9], "spread": [0.1, 2.5, 3.0]}}, "reactions": [{"equation": "MoCl₅ → MoCl₄* + Cl*, where the product has changes beyond this equation (1 more Cl parted from the Mo)"}, {"equation": "MoCl₅ → its products* (Mo–Cl parted)", "note": "No barrier was found on the path to its product. By r²SCAN+rVV10 at 550 °C its product mostly falls back, so its rate rests on the assumed further step, and would be higher if that is quicker.", "vibrations": "estimated", "log10_rate_of_first_reaching_its_product_per_site_per_second": {"r²SCAN+rVV10": [4.1, 4.1, 4.0], "rev-vdW-DF2": [4.1, 4.1, 4.0], "optB88-vdW": [4.1, 4.1, 4.0], "spread": [0.0, 0.0, 0.0]}, "log10_rate_per_site_per_second_if_it_were_the_only_reaction": {"r²SCAN+rVV10": [4.1, 4.1, 1.7], "rev-vdW-DF2": [2.9, -0.9, -3.3], "optB88-vdW": [4.1, 1.9, -1.0], "spread": [1.2, 5.0, 5.0]}}]}}, "on_the_layer_with_one_molecule_missing": {"the_layer_alone": {"room_above_the_roomiest_site_Å": 3.6, "work_function_eV": 3.67, "dipole_e_Å": 1.0}, "binding": {"doubts": ["Some of these results are doubtful; see the notes after them."], "value": {"quantity": "adsorption energy of the whole precursor, which is negative where it binds", "eV": {"r²SCAN+rVV10": -5.32, "optB88-vdW": -4.62, "rev-vdW-DF2": -4.75}, "agreement": "The slab's 3 methods with dispersion agree on the sign, and span 0.70 eV, or 13% of r²SCAN+rVV10's value."}, "held_by": "bonding of its Mo to the face's Mo, bonding of its Cl to the face's Mo and hydrogen bonding of its Cl to an inhibitor's H", "shortest_distances_Å": {"its Cl to the face's Mo": 2.44, "its Mo to the face's Mo": 2.63}, "height_of_its_Mo_above_the_undisturbed_layer's_highest_heavy_atom_Å": -0.8, "bader_charge_of_the_bound_molecule_e": -1.78, "notes": ["optB88-vdW's values are less sure, since the program warned of the bound precursor (density in vacuum).", "rev-vdW-DF2's values are less sure, since the program warned of the bound precursor (density in vacuum)."], "notes_on_the_results": {"doubts": ["The program warned of the electronic state or energy of the bound precursor (density in vacuum)."]}}, "reactions": [{"sort": "scission of its Mo–Cl bond", "equation": "MoCl₅ → MoCl₄* + Cl*"}, {"sort": "the reaction of a pose as DFT relaxed it", "equation": "MoCl₅ → its products* (Mo–Cl parted)", "outcome": "A pose that the learned potential had reached from the gas, with springs keeping the precursor whole, reacted as DFT relaxed it. No barrier before that pose was searched for.", "values": [{"quantity": "reaction energy with all the products on the surface, from the layer and the gas apart", "eV": {"r²SCAN+rVV10": -5.58, "optB88-vdW": -4.92, "rev-vdW-DF2": -5.01}, "agreement": "The slab's 3 methods with dispersion agree on the sign, and span 0.66 eV, or 12% of r²SCAN+rVV10's value."}], "states": [{"state": "the products on the surface", "energy_eV": -5.58, "height_of_its_Mo_above_the_undisturbed_layer's_highest_heavy_atom_Å": -0.7, "bonded_neighbours_Å": {"Mo128": "Cl133 2.38, Cl132 2.38, Cl129 2.40, Cl130 2.41, Mo84 2.69, Mo83 2.82, Mo79 3.02"}, "bader_charges_e": {"Mo128": 1.12}, "moments_muB": {"cell": 1.09, "Mo128": 1.06}, "work_function_eV": 4.58, "dipole_e_Å": 0.21}], "positions_Å": {"the products on the surface": "Mo71 7.99 1.56 12.73; Mo75 5.68 3.77 12.75; Mo78 11.51 7.51 12.54; Mo79 11.00 4.89 12.66; Mo82 9.26 9.72 12.72; Mo83 8.64 7.03 12.65; Mo84 8.45 4.34 12.75; Mo128 9.22 5.59 15.00; Cl129 11.49 6.36 14.76; Cl130 8.68 7.94 14.93; Cl131 7.43 3.08 14.57; Cl132 10.14 3.82 16.31; Cl133 7.48 5.59 16.62"}}], "not_searched": ["No further reaction was searched, since in the learned potential the precursor reacts freely with the face itself."], "note_on_the_rates": "The bound precursor hardly leaves at these temperatures, so its metal is taken up however slowly it then reacts.", "rates": {"celsius": [250, 400, 550], "gas_pressure_Pa": 10, "log10_collisions_with_a_site_per_second": [4.1, 4.1, 4.0], "the_whole_molecule": {"vibrations": "estimated", "entropy_of_adsorption_J_per_mol_K_at_400_C_and_1_bar": -195, "desorption": {"log10_prefactor_per_second_at_400_C": 18.1, "arrhenius_activation_energy_eV_at_400_C": {"r²SCAN+rVV10": 5.19, "rev-vdW-DF2": 4.62, "optB88-vdW": 4.48}, "log10_rate_constant_per_second": {"r²SCAN+rVV10": [-31.9, -20.8, -13.7], "rev-vdW-DF2": [-26.4, -16.5, -10.2], "optB88-vdW": [-25.1, -15.5, -9.4], "spread": [6.8, 5.3, 4.3]}}, "log10_share_of_sites_taken_if_it_did_not_react": {"r²SCAN+rVV10": [0.0, 0.0, 0.0], "rev-vdW-DF2": [0.0, 0.0, 0.0], "optB88-vdW": [0.0, 0.0, 0.0], "spread": [0.0, 0.0, 0.0]}}, "reactions": [{"equation": "MoCl₅ → MoCl₄* + Cl*"}, {"equation": "MoCl₅ → its products* (Mo–Cl parted)", "note": "No barrier was found on the path to its product, so its rate is an upper limit.", "vibrations": "estimated", "log10_chance_that_a_colliding_molecule_reacts_before_it_leaves": {"r²SCAN+rVV10": [0.0, 0.0, 0.0], "rev-vdW-DF2": [0.0, 0.0, 0.0], "optB88-vdW": [0.0, 0.0, 0.0], "spread": [0.0, 0.0, 0.0]}, "log10_rate_per_site_per_second_if_it_were_the_only_reaction": {"r²SCAN+rVV10": [4.1, 4.1, 4.0], "rev-vdW-DF2": [4.1, 4.1, 4.0], "optB88-vdW": [4.1, 4.1, 4.0], "spread": [0.0, 0.0, 0.0]}}]}}, "run_times": ["annealing of the layer with the learned potential PET-MAD and D3(BJ), 2 runs (127 to 140 atoms): 243 to 432 s each on 16 vCPUs (AMD EPYC, Intel Xeon).", "search for the precursor's poses on the layer with the learned potential PET-MAD and D3(BJ), 2 runs (133 to 146 atoms): 558 to 1,017 s each on 16 vCPUs (AMD EPYC, Intel Xeon).", "search for the precursor's reaction in the layer with the learned potential PET-MAD and D3(BJ), 2 runs (133 to 146 atoms): 1,895 to 2,554 s each on 16 vCPUs (AMD EPYC).", "r²SCAN+rVV10 relaxation of a molecule in the DFT code, with the learned potential PET-MAD choosing the steps (6 atoms): 93 s on 8 vCPUs (AMD EPYC).", "r²SCAN+rVV10 single point of a molecule in the DFT code, with a search for lower electronic states (6 atoms): 97 s on 8 vCPUs (AMD EPYC).", "r²SCAN+rVV10 relaxation, with the learned potential PET-MAD choosing the steps, 9 runs (133 to 146 atoms): 543 to 2,752 s each on 32 vCPUs (AMD EPYC, Intel Xeon).", "anneals by molecular dynamics, and relaxations with a learned potential, and not DFT, 4 runs (133 to 146 atoms): 122 to 174 s each on one shared H100.", "r²SCAN+rVV10 single point, with a search for lower electronic states, 8 runs (133 to 146 atoms): 328 to 1,900 s each on 32 vCPUs (AMD EPYC, Intel Xeon).", "r²SCAN+rVV10 relaxation, with the learned potential PET-MAD choosing the steps, 3 runs (127 to 140 atoms): 126 to 499 s each on 16 vCPUs (AMD EPYC, Intel Xeon).", "r²SCAN+rVV10 single point, with a search for lower electronic states, 2 runs (127 to 140 atoms): 1,982 to 2,223 s each on 16 vCPUs (Intel Xeon).", "r²SCAN+rVV10 search for a saddle in the DFT code, with the learned potential PET-MAD choosing the steps, 2 runs (133 to 146 atoms): 2,005 to 2,395 s each on 32 vCPUs (AMD EPYC, Intel Xeon).", "rev-vdW-DF2 single point, with a search for lower electronic states, 2 runs (127 to 140 atoms): 655 to 999 s each on 16 vCPUs (AMD EPYC).", "optB88-vdW single point, with a search for lower electronic states, 2 runs (127 to 140 atoms): 999 to 1,281 s each on 16 vCPUs (AMD EPYC, Intel Xeon).", "rev-vdW-DF2 single point of a molecule in the DFT code, with a search for lower electronic states (6 atoms): 44 s on 8 vCPUs (AMD EPYC).", "optB88-vdW single point of a molecule in the DFT code, with a search for lower electronic states (6 atoms): 38 s on 8 vCPUs (AMD EPYC).", "rev-vdW-DF2 single point, with a search for lower electronic states, 8 runs (133 to 146 atoms): 294 to 943 s each on 32 vCPUs (AMD EPYC, Intel Xeon).", "optB88-vdW single point, with a search for lower electronic states, 8 runs (133 to 146 atoms): 226 to 722 s each on 32 vCPUs (AMD EPYC, Intel Xeon)."]}